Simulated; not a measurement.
{"formula": "Ba3In2O6", "space_group": "I4/mmm", "property": "shifts of the vibrations at Γ with pressure", "method": {"name": "harmonic modes at Γ, from force constants by perturbation theory in r²SCAN, in cells with 2% less and more volume, with the shape and atoms relaxed", "program": "The DFT code, with our own scripts for the modes and their slopes", "known_error": "In our tests on 14 insulators without moments, half of 62 measured slopes, all under 10 cm⁻¹ per GPa, were met within 0.4, and nine in ten within 1.1."}, "notes": ["A Grüneisen parameter is −d ln ν/d ln V, and a slope is that times the frequency over the bulk modulus, both at zero pressure and 0 K.", "In our tests, two codes' Grüneisen parameters differed by up to 0.15 for lines above 170 cm⁻¹, and mostly by up to 0.4 for those from 90 to 150, and none under 90 was compared. For a line near 90 cm⁻¹ that pressure softens fast, they were −5.9 and −4.4.", "Polar modes are taken at their transverse frequencies.", "The remaining notes are on the crystal's structure and ground state.", "The gap of an oxide of Zn, Cd, In or tetravalent Sn in r²SCAN is often half the real one."], "values": {"highest_mode_slope_cm-1_per_GPa": 6.3, "highest_mode_gruneisen_parameter": 1.12, "least_gruneisen_parameter_of_modes_from_50_cm-1": 0.45, "modes": [{"frequency_cm-1": 60, "symmetry": "Eg", "allowed_in": "Raman", "gruneisen_parameter": 1.9, "slope_cm-1_per_GPa": 1.2, "kinetic_energy_and_motion": "Ba 71%, In 25%"}, {"frequency_cm-1": 76, "symmetry": "Eu", "allowed_in": "infrared", "gruneisen_parameter": 2.9, "slope_cm-1_per_GPa": 2.2, "kinetic_energy_and_motion": "Ba 91%"}, {"frequency_cm-1": 101, "symmetry": "Eg", "allowed_in": "Raman", "gruneisen_parameter": 3.0, "slope_cm-1_per_GPa": 3.0, "kinetic_energy_and_motion": "In 44%, O 33%, Ba 23%"}, {"frequency_cm-1": 113, "symmetry": "Eu", "allowed_in": "infrared", "gruneisen_parameter": 2.1, "slope_cm-1_per_GPa": 2.4, "kinetic_energy_and_motion": "Ba 42%, O 41%, In 18%"}, {"frequency_cm-1": 123, "symmetry": "A2u", "allowed_in": "infrared", "gruneisen_parameter": 3.2, "slope_cm-1_per_GPa": 4.0, "kinetic_energy_and_motion": "Ba 56%, In 23%, O 21%"}, {"frequency_cm-1": 127, "symmetry": "A1g", "allowed_in": "Raman", "gruneisen_parameter": 1.6, "slope_cm-1_per_GPa": 2.0, "kinetic_energy_and_motion": "In 84%"}, {"frequency_cm-1": 138, "symmetry": "A1g", "allowed_in": "Raman", "gruneisen_parameter": 1.7, "slope_cm-1_per_GPa": 2.3, "kinetic_energy_and_motion": "Ba 96%"}, {"frequency_cm-1": 149, "symmetry": "A2u", "allowed_in": "infrared", "gruneisen_parameter": 1.7, "slope_cm-1_per_GPa": 2.5, "kinetic_energy_and_motion": "Ba 82%"}, {"frequency_cm-1": 152, "symmetry": "B2u", "allowed_in": "neither Raman nor infrared", "gruneisen_parameter": 2.1, "slope_cm-1_per_GPa": 3.3, "kinetic_energy_and_motion": "O 100%"}, {"frequency_cm-1": 155, "symmetry": "Eu", "allowed_in": "infrared", "gruneisen_parameter": 0.8, "slope_cm-1_per_GPa": 1.3, "kinetic_energy_and_motion": "O 59%, In 31%"}, {"frequency_cm-1": 177, "symmetry": "Eg", "allowed_in": "Raman", "gruneisen_parameter": 0.45, "slope_cm-1_per_GPa": 0.8, "kinetic_energy_and_motion": "O 78%, In 15%"}, {"frequency_cm-1": 208, "symmetry": "B1g", "allowed_in": "Raman", "gruneisen_parameter": 1.72, "slope_cm-1_per_GPa": 3.6, "kinetic_energy_and_motion": "O 100%"}, {"frequency_cm-1": 239, "symmetry": "Eu", "allowed_in": "infrared", "gruneisen_parameter": 1.67, "slope_cm-1_per_GPa": 4.0, "kinetic_energy_and_motion": "O 87%"}, {"frequency_cm-1": 255, "symmetry": "Eg", "allowed_in": "Raman", "gruneisen_parameter": 1.72, "slope_cm-1_per_GPa": 4.4, "kinetic_energy_and_motion": "O 91%"}, {"frequency_cm-1": 273, "symmetry": "A2u", "allowed_in": "infrared", "gruneisen_parameter": 0.62, "slope_cm-1_per_GPa": 1.7, "kinetic_energy_and_motion": "O 68%, In 28%"}, {"frequency_cm-1": 376, "symmetry": "A1g", "allowed_in": "Raman", "gruneisen_parameter": 0.88, "slope_cm-1_per_GPa": 3.3, "kinetic_energy_and_motion": "O 95%"}, {"frequency_cm-1": 532, "symmetry": "Eg", "allowed_in": "Raman", "gruneisen_parameter": 2.06, "slope_cm-1_per_GPa": 10.9, "kinetic_energy_and_motion": "O 94%; stretches In–O"}, {"frequency_cm-1": 533, "symmetry": "Eu", "allowed_in": "infrared", "gruneisen_parameter": 2.05, "slope_cm-1_per_GPa": 10.9, "kinetic_energy_and_motion": "O 94%; stretches In–O"}, {"frequency_cm-1": 559, "symmetry": "A1g", "allowed_in": "Raman", "gruneisen_parameter": 0.93, "slope_cm-1_per_GPa": 5.2, "kinetic_energy_and_motion": "O 92%; stretches In–O"}, {"frequency_cm-1": 567, "symmetry": "A2u", "allowed_in": "infrared", "gruneisen_parameter": 1.12, "slope_cm-1_per_GPa": 6.3, "kinetic_energy_and_motion": "O 95%; stretches In–O"}], "bulk_modulus_GPa": 100, "percent_change_of_axes_for_1_percent_of_volume": {"a": 0.3, "c": 0.41}}, "structure": {"cell": {"a": 4.203, "c": 21.652}, "sites": [["Ba", "2a", 0, 0, 0], ["Ba", "4e", 0, 0, 0.1831], ["In", "4e", 0, 0, 0.3977], ["O", "4e", 0, 0, 0.3016], ["O", "8g", 0, 0.5, 0.084]], "relaxed_in": "r²SCAN", "starting_structure": "a measured one from the Crystallography Open Database"}, "ground_state": {"method": "r²SCAN", "program": "dft", "energy_above_hull_meV_per_atom": 0, "magnetic_order": "none"}, "notes_on_the_results": {"notes": ["A separate calculation of its harmonic spectrum, by frozen waves, found no imaginary mode at its own wavevectors."]}, "run_times": {"this_property": ["r²SCAN relaxation in a fixed cell, 5 runs (11 atoms, 243 k-points): from 6 s (1 step) to 22 s (4 steps) on 16 vCPUs, summing to 67 s.", "r²SCAN DFPT Γ-point phonons with their ground state, 3 runs (11 atoms, 100 k-points): 2.8 to 3.0 min each on 16 vCPUs (AMD EPYC), summing to 8.7 min.", "Together these used 2.6 vCPU-hours."]}}